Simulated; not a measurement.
{"formula": "C20H31N8O11V3Zn2", "space_group": "P1", "property": "magnetic ground state among collinear orders", "method": {"name": "r²SCAN+rVV10", "program": "dft", "known_error": "On insulators without a U in our tests, it told rightly whether a magnet has a net moment or is an antiferromagnet in 124 of 135, missed measured ordered moments by 0.4 μB on average, and gave an order to 9 of 22 that really have none. Its competing phases and elements may have used any of our builds. Put on one zero, their energies agreed within 0.13 meV per atom in nine of ten, but about one magnetic run in fifty ended in another state."}, "notes": ["The gap in r²SCAN+rVV10 is typically 20 to 30% too narrow, by our tests."], "caution": "Some of these results are doubtful; see the notes after them.", "structure": {"cell": {"a": 8.271, "b": 9.644, "c": 9.69, "alpha": 67.17, "beta": 83.82, "gamma": 83.66}, "sites": [["Zn", "1a", 0.0072, 0.0034, -0.0042], ["Zn", "1a", 0.2169, 0.2084, 0.6722], ["V", "1a", 0.1379, 0.9358, 0.5697], ["V", "1a", 0.4255, 0.1043, 0.3488], ["V", "1a", 0.847, 0.1006, 0.3066], ["C", "1a", 0.0145, 0.4091, 0.4161], ["C", "1a", 0.0389, 0.5091, 0.5777], ["C", "1a", 0.1986, 0.6959, 0.0519], ["C", "1a", 0.2305, 0.8005, 0.2083], ["C", "1a", 0.2863, 0.5927, 0.1642], ["C", "1a", 0.3928, 0.5967, 0.3985], ["C", "1a", 0.455, 0.3088, 0.8088], ["C", "1a", 0.5444, 0.9228, 0.9279], ["C", "1a", 0.5514, 0.6402, 0.8043], ["C", "1a", 0.5871, 0.2397, 0.6374], ["C", "1a", 0.5693, 0.636, 0.3711], ["C", "1a", 0.5773, 0.8078, 0.7316], ["C", "1a", 0.6507, 0.9695, 0.9965], ["C", "1a", 0.6824, 0.373, 0.9178], ["C", "1a", 0.6656, 0.5755, 0.261], ["C", "1a", 0.6996, 0.2797, 0.7058], ["C", "1a", 0.7081, 0.5409, 0.8509], ["C", "1a", 0.7952, 0.8794, 0.8455], ["C", "1a", 0.8428, 0.6124, 0.2327], ["C", "1a", 0.9482, 0.6116, 0.4681], ["O", "1a", 0.0874, 0.1892, 0.8651], ["O", "1a", 0.1372, 0.3624, 0.0274], ["O", "1a", 0.0935, 0.7636, 0.6612], ["O", "1a", 0.1748, 0.0057, 0.6972], ["O", "1a", 0.3159, 0.9366, 0.4468], ["O", "1a", 0.3532, 0.2261, 0.4239], ["O", "1a", 0.3887, 0.1729, 0.1709], ["O", "1a", 0.641, 0.0595, 0.3718], ["O", "1a", 0.8574, 0.2817, 0.2157], ["O", "1a", 0.9173, 0.0127, 0.1919], ["O", "1a", 0.9699, 0.0422, 0.4632], ["N", "1a", 0.0801, 0.3838, 0.5432], ["N", "1a", 0.164, 0.8251, 0.0814], ["N", "1a", 0.3053, 0.6612, 0.2617], ["N", "1a", 0.4342, 0.2584, 0.7029], ["N", "1a", 0.6136, 0.3229, 0.8139], ["N", "1a", 0.638, 0.8665, 0.8327], ["N", "1a", 0.8073, 0.9423, 0.9435], ["N", "1a", 0.9329, 0.5459, 0.3674], ["H", "1a", 0.0229, 0.3334, 0.3576], ["H", "1a", 0.0354, 0.3426, 0.0907], ["H", "1a", 0.0788, 0.5188, 0.6755], ["H", "1a", 0.1066, 0.2533, 0.918], ["H", "1a", 0.1581, 0.6854, 0.9544], ["H", "1a", 0.2207, 0.2938, 0.0907], ["H", "1a", 0.2263, 0.8787, 0.2639], ["H", "1a", 0.3316, 0.4773, 0.1868], ["H", "1a", 0.3272, 0.6389, 0.4799], ["H", "1a", 0.3601, 0.3335, 0.8831], ["H", "1a", 0.3858, 0.4749, 0.4402], ["H", "1a", 0.4131, 0.928, 0.9345], ["H", "1a", 0.4622, 0.6196, 0.9008], ["H", "1a", 0.463, 0.8731, 0.6941], ["H", "1a", 0.4953, 0.6124, 0.7218], ["H", "1a", 0.5746, 0.7586, 0.3317], ["H", "1a", 0.6045, 0.1982, 0.5481], ["H", "1a", 0.599, 0.3442, 0.0185], ["H", "1a", 0.612, 0.6255, 0.1522], ["H", "1a", 0.625, 1.0224, 0.077], ["H", "1a", 0.6227, 0.5863, 0.4801], ["H", "1a", 0.6595, 0.4532, 0.3001], ["H", "1a", 0.6647, 0.8318, 0.6339], ["H", "1a", 0.7623, 0.5655, 0.9363], ["H", "1a", 0.7981, 0.3069, 0.9482], ["H", "1a", 0.7979, 0.5648, 0.7547], ["H", "1a", 0.8308, 0.2771, 0.6922], ["H", "1a", 0.8516, 0.7339, 0.1917], ["H", "1a", 0.8951, 0.8407, 0.7847], ["H", "1a", 0.9054, 0.5712, 0.1497], ["H", "1a", 0.8978, 0.7247, 0.4499]], "relaxed_in": "r²SCAN+rVV10", "starting_structure": "a measured one from the Crystallography Open Database"}, "values": {"magnetic_order": "none", "kind_of_order_is_decided_in_this_method": true, "net_moment_μB_per_formula_unit": 0.0}, "ground_state": {"method": "r²SCAN+rVV10", "program": "dft", "energy_above_hull_meV_per_atom": 135}, "notes_on_the_results": {"notes": ["Its volume ends 6% smaller than in the measured structure from which it began.", "No moments survive from a start with parallel spins."]}}